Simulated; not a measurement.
{"series": "N in place of O, in a stack of amorphous HfO₂ between W(110) electrodes with 6.2 more O per nm², by its depth", "what_changes": "its depth", "about": "These values are gathered from the members' own records, and the series may have further members that aren't given here. A pair of members is compared in the methods that have both. The methods disagree on it if two put it in opposite orders, each by more than any stated margin, and it's otherwise too close to tell if one is within that margin. Signs are counted likewise. A percentage is null where the mean size is within the margin. Agreement between methods doesn't show that they're right.", "quantities": [{"quantity": "the formation energy at the electrode's Fermi level, with atoms from their elements, in eV", "methods_and_checks": ["Plane-wave PAW DFT, with waves that fade out about a cutoff of 510 eV and end at 561, a shifted 2×2×1 k-mesh and 0.2 eV of Gaussian smearing, extrapolated to none. The meta-GGA r²SCAN relaxed all the atoms, and so did the screened hybrid HSE06 for a defect that was put over 3.5 Å into the oxide. The other values, with the meta-GGA LAK's and the GGA PBEsol's, are single points on r²SCAN's structures. Each functional's last run had a search for lower electronic states, and a free spin unless a note says otherwise. A hybrid gives the oxide the widest gap of these, and is the least suited to the metal. Against 10 measured barriers for electrons, in stacks with stoichiometric interfaces, HSE06 was 1.34 eV off on average (42% of their size), mostly too low. That failed our check, as it did no better between like cases than predicting no change. Against 8 measured barriers for electrons, in stacks with oxidised interfaces, HSE06 was 0.80 eV off on average (25% of their size), mostly too low. That failed our check, as it did no better between like cases than predicting no change. A defect's shift of the barrier had the measured sign in 9 of 9 cases in HSE06, as a median over sites, though 7 of those medians were under 0.1 eV. No formation energy or size of a shift was checked. The members also differ in their sites' own bonding. The cell is neutral, so any charge on the defect comes from the electrodes, whose Fermi level sets it. Every value is for this cell's 8.8 × 10¹³ defects per cm², with no correction to a lone defect. Inside the oxide that density favours smaller charges, lowers a positive defect's levels and raises a negative one's. No value has vibrations or temperature. "], "members": [{"member": "1.3 Å from the electrode's outer plane at interface 1, where O97 had two W and one Hf", "HSE06": 1.93, "LAK": 2.16, "r²SCAN": 2.08, "PBEsol": 1.9}, {"member": "9.4 Å from the electrode's outer plane at interface 1, in the amorphous HfO₂, where O161 had four Hf", "note": "Its charge state is −1 in HSE06, LAK and r²SCAN. In HSE06 the bonding also changed over 5 Å from the defect (Hf122–O142), which is particular to this model, and the bands' shifts include that dipole.", "HSE06": 2.75, "LAK": 2.69, "r²SCAN": 2.69}], "agreement": {"margin": 0.05, "all methods": {"on_each_member's_sign": {"agree": 2, "disagree": 0}, "on_each_pair's_order": {"agree": 1, "disagree": 0}}, "LAK against HSE06": {"on_each_member's_sign": {"agree": 2, "disagree": 0}, "on_each_pair's_order": {"agree": 1, "disagree": 0}, "mean_difference": 0.085, "mean_absolute_difference_as_percent_of_the_mean_size": 6.2, "mean_absolute_difference_in_changes_between_members_as_percent_of_their_mean_size": 35.4}, "r²SCAN against HSE06": {"on_each_member's_sign": {"agree": 2, "disagree": 0}, "on_each_pair's_order": {"agree": 1, "disagree": 0}, "mean_difference": 0.045, "mean_absolute_difference_as_percent_of_the_mean_size": 4.5, "mean_absolute_difference_in_changes_between_members_as_percent_of_their_mean_size": 25.6}}}]}